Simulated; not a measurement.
{"formula": "Rb3Cd2MnF9", "space_group": "P-3m1", "property": "electric field gradients and quadrupole couplings", "method": {"name": "r²SCAN+U (U = 1.7 eV on Mn)", "program": "dft", "known_error": "In our tests on 74 crystals, none a known magnet or with a U, 83 quadrupole couplings lay typically 10% from the measured ones, but small ones can be far off, and in four salts with nearly degenerate d orbitals Fe's Mössbauer splittings were mostly 1.6 to 3 times too large."}, "notes": ["The gradients are for atoms at rest. Vzz is the tensor's principal value of largest size. A coupling is the size of eQVzz/h, for the isotope's tabulated quadrupole moment Q (Stone, IAEA, INDC(NDS)-0833, 2021). A site's number counts its element's sites in the structure's order.", "The gradients are those of the magnetic state, whose order, uneven filling of the orbitals or slight distortion can give a site a gradient or an asymmetry that the structure's symmetry forbids. Where it makes a site's atoms differ, the largest is given. An NQR line leaves out the hyperfine field of that order, which would split it.", "The remaining notes are on the crystal's structure and ground state.", "In our tests on five chlorides and bromides, the gap in r²SCAN with a U was up to 1.5 eV too narrow. We have tested no fluoride, whose gap may be several eV too narrow.", "r²SCAN+U can choose the wrong magnetic order, or give one to a crystal that really has none."], "values": {"sites": {"Rb1": {"Vzz_1e21_V_per_m2": -0.22, "asymmetry": 0.0, "isotope": "87Rb", "quadrupole_coupling_size_MHz": 0.722, "highest_NQR_line_MHz": 0.361}, "Rb2": {"Vzz_1e21_V_per_m2": 0.128, "asymmetry": 0.0, "isotope": "87Rb", "quadrupole_coupling_size_MHz": 0.414, "highest_NQR_line_MHz": 0.207}, "Cd": {"Vzz_1e21_V_per_m2": -0.23, "asymmetry": 0.05}, "Mn": {"Vzz_1e21_V_per_m2": 0.2, "asymmetry": 0.02, "Vzz_axis": "along c", "isotope": "55Mn", "quadrupole_coupling_size_MHz": 1.6, "highest_NQR_line_MHz": 0.48}, "F1": {"Vzz_1e21_V_per_m2": 7.93, "asymmetry": 0.01}, "F2": {"Vzz_1e21_V_per_m2": 7.16, "asymmetry": 0.0}}}, "structure": {"cell": {"a": 6.157, "c": 7.546}, "sites": [["Rb", "1a", 0, 0, 0], ["Rb", "2d", "1/3", "2/3", 0.3322], ["Cd", "2d", "1/3", "2/3", 0.8262], ["Mn", "1b", 0, 0, 0.5], ["F", "3e", 0.5, 0, 0], ["F", "6i", 0.1619, 0.8381, 0.6602]], "relaxed_in": "r²SCAN+U (U = 1.7 eV on Mn)", "starting_structure": "a calculated one from the Alexandria database"}, "ground_state": {"method": "r²SCAN+U", "program": "dft", "energy_above_hull_meV_per_atom": 0, "magnetic_order": "antiferromagnetic"}, "notes_on_the_results": {"notes": ["By Löwdin's projections, Mn's d orbitals hold 5.20 electrons, and dxy + dx²−y² − (dxz + dyz)/2 − dz² is 0.00, with z along the axis of Vzz. These counts move charge from anions to cations, so they compare only between sites with like neighbours, and to about 0.03 electron. A positive imbalance makes Vzz more positive, but uneven p orbitals, which aren't counted, often outweigh it."]}, "run_times": {"this_property": ["r²SCAN+U single point with electric field gradients (30 atoms, 72 k-points, spin-polarised): 50 s on 16 vCPUs (Intel Xeon).", "r²SCAN+U single point (30 atoms, 72 k-points, spin-polarised): 59 s on 16 vCPUs (Intel Xeon).", "Together these used 29 vCPU-minutes."]}}